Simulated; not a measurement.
{"formula": "GaAlO3", "space_group": "R32", "property": "point defect", "of": {"defect": "Al on Ga's site"}, "method": {"name": "HSE06 supercell at one k-point, with the atoms relaxed from where r²SCAN left them after a search in PBEsol, and corrected for its size, with r²SCAN's changes of energy in a larger supercell of 190 atoms", "program": "VASP 6.6.1, with our DFT code for the band gap and the permittivities, and pydefect 0.10.1 for the correction", "known_error": "This sort of defect wasn't checked systematically, but donors' levels deeper than 0.1 eV were 0.3 eV from measured ones on average, and anion vacancies' 0.5 eV; those tests had no larger supercell and no relaxation in the hybrid."}, "notes": ["Charges from +2 to −2 were calculated, in a supercell of 80 atoms whose images lie 9.8 Å apart. There, at one mean-value k-point, away from Γ, VASP relaxed 23 defect structures with PBEsol, and then, with r²SCAN, the best at each charge that the defect held. A relaxation stops, often at its first step in the second functional, once it is predicted to gain under 4 meV more in the first or 8 meV in the second, and that gain is counted. One that runs out of steps may have up to 50 meV left. The size correction (after Kumagai and Oba) uses a static permittivity of 10.7 to 14.9 by axis.", "An electron that might trap itself beside it wasn't sought.", "The remaining notes are on the crystal's structure and ground state.", "The gap in r²SCAN is typically 20 to 30% too narrow, by our tests."], "caution": "Some of these results are doubtful; see the notes after them.", "values": {"stable_charges": null, "transition_levels": null}, "structure": {"cell": {"a": 4.876, "c": 13.212}, "sites": [["Ga", "6c", 0, 0, 0.1043], ["Al", "6c", 0, 0, 0.3971], ["O", "9d", 0.3165, 0, 0], ["O", "9e", 0.7055, 0, 0.5]], "relaxed_in": "r²SCAN", "starting_structure": "an ordered model of a disordered alloy, made by putting other elements into a structure from the Materials Project or the Crystallography Open Database and relaxing it with the learned potential PET-OMat"}, "ground_state": {"method": "r²SCAN", "program": "our DFT code", "energy_above_hull_meV_per_atom": 20, "magnetic_order": "none"}, "notes_on_the_results": {"notes": ["VASP then relaxed the perfect cell and three of the defect's structures in HSE06, on the same lattice. The perfect cell's atoms hardly moved. The valence-band top is the perfect cell's highest level, moved by r²SCAN's step from its k-point to the true top. The gap of 6.03 eV is HSE06's by our DFT code on r²SCAN's structure, plus the 0.01 eV by which relaxing widened it at the cell's k-point.", "With r²SCAN, VASP also relaxed the states that are stable or nearly so in a larger supercell, of 190 atoms whose images lie 13.0 Å apart, and corrected them likewise. That changed their energies by −0.01 eV at +1 and 0.00 eV at 0. HSE06 wasn't run in that cell, and its energies at those charges are given the same changes.", "Its levels in HSE06 aren't settled, since the study in r²SCAN, with self-interaction taken out, traps a hole on it, and the hybrid binds it less than that study does, and by under 0.6 eV if at all, starting from a structure from that study.", "Counting from the valence-band top, the study from r²SCAN's energies, in HSE06's gap of 6.02 eV on r²SCAN's structure, has (+1/0) at 0.77 eV. That study's energy at a charge of +1 isn't plain r²SCAN's, whose self-interaction tends to spread a carrier. The trapped hole's energy is taken from its orbital, as calculated in the same structure without that carrier. Not all of that study's levels are settled.", "These further numbers aren't settled. By HSE06's own states, at +2, +1 and 0, the metastable (+1/0) lies 0.14 eV above the valence-band top, and (+2/0) lies 0.19 eV above the valence-band top."]}, "run_times": {"this_property": ["Our DFT code, r²SCAN single point (10 atoms, 100 k-points): 5 s on 4 vCPUs (AMD EPYC).", "Our DFT code, HSE06 single point with band energies (10 atoms, 4×4×4 k-mesh, bands at 3 k-points): 18 s on 16 vCPUs (AMD EPYC).", "Our DFT code, r²SCAN single point with band energies (10 atoms, 6×6×6 k-mesh, bands at 4 k-points): 8 s on 4 vCPUs (AMD EPYC).", "Our DFT code, r²SCAN DFPT Γ-point phonons, permittivity and Born charges with their ground state (10 atoms, 100 k-points, further k-points of its own for the field's response): 11 s on 16 vCPUs (AMD EPYC).", "pydefect, finite-size charge corrections, 30 runs: 2 to 4 s each on 4 vCPUs (AMD EPYC), summing to 81 s.", "Its runs, timed or not, include those on the perfect crystal, and the semilocal search for the defect's structures."]}}